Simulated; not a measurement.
{"formula": "Gd2YCuAl3Si2", "space_group": "Amm2", "property": "Bader charges", "method": {"name": "r²SCAN, with Bader's analysis of the density", "program": "our DFT code", "known_error": "In our tests on over 100 crystals, our DFT code's and VASP's mean charges of an element differed by 0.01 e in the median, and by about 0.3 e at most, in perchlorates, where our DFT code's match a calculation with all the electrons."}, "notes": ["A Bader charge is not an oxidation state: in a salt it's usually smaller, and in an alloy it also counts how the atoms share the space.", "Our own script averages the atoms' charges, and gives any maximum of the density on a bond between two like atoms of a non-metal or metalloid to those atoms.", "Electrons between the atoms, as in an electride, count as an atom's unless the density has a maximum there.", "The remaining notes are on the crystal's structure and ground state.", "r²SCAN can choose the wrong magnetic order in a metal."], "values": {"mean_charges_e": {"Gd": 1.36, "Y": 1.56, "Cu": -1.64, "Al": 0.56, "Si": -2.16}, "mean_basin_volumes_Å3": {"Gd": 17.9, "Y": 15.7, "Cu": 21.5, "Al": 14.9, "Si": 28.4}}, "structure": {"cell": {"a": 4.195, "b": 11.995, "c": 6.936}, "sites": [["Gd", "4d", 0, 0.2032, 0], ["Y", "2a", 0, 0, 0.3907], ["Cu", "2a", 0, 0, 0.7942], ["Al", "2b", 0.5, 0, 0.0322], ["Al", "4e", 0.5, 0.1175, 0.6789], ["Si", "4e", 0.5, 0.1656, 0.297]], "relaxed_in": "r²SCAN", "starting_structure": "a calculated one from the Open Quantum Materials Database"}, "ground_state": {"method": "r²SCAN", "program": "our DFT code", "energy_above_hull_meV_per_atom": 22, "magnetic_order": "antiferromagnetic"}, "run_times": {"this_property": ["Our DFT code, r²SCAN single point with Bader charges (18 atoms, 240 k-points, spin-polarised): 68 s on 16 vCPUs (Intel Xeon)."]}}